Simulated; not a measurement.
{"formula": "YHO", "space_group": "R-3m", "property": "refractive index and optical absorption", "method": {"name": "r²SCAN by independent particles, moved to HSE06's gap, without excitons, local fields, phonons or spin–orbit coupling", "program": "dft", "known_error": "In our tests on 54 crystals with direct gaps over 1.2 eV, it missed the refractive index measured below the gap by 3% on average, while Abbe numbers were about a quarter too high, and absorption near the edge was often only half the measured."}, "notes": ["Coordinates of k are in the reciprocal axes of the conventional cell.", "The remaining notes are on the crystal's structure and ground state.", "The gap in r²SCAN is typically 20 to 30% too narrow, by our tests."], "structure": {"cell": {"a": 3.762, "c": 18.552}, "sites": [["Y", "6c", 0, 0, 0.2439], ["O", "6c", 0, 0, 0.1189], ["H", "6c", 0, 0, 0.3683]], "relaxed_in": "r²SCAN", "starting_structure": "a calculated one, made by putting other elements into a structure from the Materials Project or the Crystallography Open Database and relaxing it with the learned potential PET-OMat"}, "values": {"refractive_index_at_long_wavelengths": 2.02, "electronic_permittivity": 4.07, "refractive_index_at_589_nm": 2.07, "refractive_index_at_589_nm_by_polarisation": {"across c": 2.09, "along c": 2.03}, "birefringence_at_long_wavelengths": 0.049, "birefringence_at_589_nm": 0.055, "abbe_number": 29, "onset_of_direct_absorption_at_1_per_μm_eV": 4.94, "onset_above_band_gap_eV": 0.87, "onset_of_direct_absorption_at_10_per_μm_eV": 5.06, "direct_absorption_at_589_nm_per_μm": 0, "efficiency_of_an_ideal_solar_cell_0.5_μm_thick_by_direct_absorption_percent": 0.0}, "ground_state": {"method": "r²SCAN", "program": "dft", "energy_above_hull_meV_per_atom": 16, "magnetic_order": "none"}, "notes_on_the_results": {"notes": ["Every transition is moved up by 0.76 eV, which makes the least direct gap 4.94 eV, as in HSE06. The band gap in HSE06 is 4.07 eV, and without phonons nothing is absorbed between the two.", "The transition across r²SCAN's least direct gap, at a point near k = (0.22, 0, 1.26), is allowed: its Kane energy 2|p|²/m is 1.43 eV, as a mean over polarisations (1.7 across c and 0.87 along c).", "Up to 12 eV, the mean ε₂, smoothed by 0.1 eV, has peaks of 4.4 at 5.5 eV, 4.9 at 6.6 eV, 6.5 at 8.6 eV and 5.9 at 10.6 eV.", "The onsets share the error of HSE06's gap. In our tests on crystals other than halides to which it gave 4 to 6 eV, HSE06 missed 14 measured band gaps by 0.4 eV on average, nearly always too narrow, and 28 edges of absorption by as much, either way.", "The remaining notes are on the crystal's structure and ground state.", "The crystal lies 16 meV per atom above another structure of this formula, one from OQMD in space group F-43m."]}, "run_times": {"this_property": ["HSE06 single point with band energies (6 atoms, 64 k-points, bands at 4 k-points): 11 s on 16 vCPUs (Intel Xeon).", "r²SCAN single point with independent-particle optics (6 atoms, 256 k-points, 46 bands, k·p interpolation between the k-points): 24 s on 4 vCPUs (Intel Xeon).", "r²SCAN single point with independent-particle optics (6 atoms, 256 k-points, 1 k-point for the optics, 21 empty bands): 7 s on 4 vCPUs (Intel Xeon).", "Together these used 5.0 vCPU-minutes."]}}